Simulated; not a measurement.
{"formula": "NbV5Ga2", "space_group": "Pbam", "property": "Bader charges", "method": {"name": "r²SCAN, with Bader's analysis of the density", "program": "our DFT code", "known_error": "In our tests on over 100 crystals, our DFT code's and VASP's mean charges of an element differed by 0.01 e in the median, and by about 0.3 e at most, in perchlorates, where our DFT code's match a calculation with all the electrons."}, "notes": ["Sites are numbered by element in the order of the structure's list, and are given only where an element's atoms differ by 0.05 e or more.", "A Bader charge is not an oxidation state: in a salt it's usually smaller, and in an alloy it also counts how the atoms share the space.", "Our own script averages the atoms' charges, and gives any maximum of the density on a bond between two like atoms of a non-metal or metalloid to those atoms.", "Electrons between the atoms, as in an electride, count as an atom's unless the density has a maximum there."], "caution": "The crystal's structure or ground state is in some doubt; see the notes after the results.", "structure": {"cell": {"a": 5.241, "b": 10.369, "c": 4.147}, "sites": [["Nb", "2a", 0, 0, 0], ["V", "2c", 0, 0.5, 0], ["V", "4g", 0.0862, 0.2585, 0], ["V", "4h", 0.1983, 0.8685, 0.5], ["Ga", "4h", 0.2009, 0.6214, 0.5]], "relaxed_in": "r²SCAN", "starting_structure": "a calculated one from the Alexandria database"}, "values": {"mean_charges_e": {"Nb": 0.1, "V": 0.39, "Ga": -1.02}, "charges_of_unlike_sites_e": {"V1": 0.39, "V2": 0.35, "V3": 0.43}, "mean_basin_volumes_Å3": {"Nb": 16.5, "V": 12.4, "Ga": 17.2}}, "ground_state": {"method": "r²SCAN", "program": "our DFT code", "energy_above_hull_meV_per_atom": 87, "magnetic_order": "ferromagnetic", "kind_of_order_is_decided_in_this_method": false}, "notes_on_the_results": {"notes": ["The remaining notes are on the crystal's structure and ground state.", "The magnetic order is undecided, since the lowest states are too close to rank with confidence. DFT often gives a metal weak moments that the real one lacks, so this one's may not be real."]}, "run_times": {"this_property": ["Our DFT code, r²SCAN single point with Bader charges (16 atoms, 378 k-points, spin-polarised): 1.8 min on 16 vCPUs (Intel Xeon)."]}}